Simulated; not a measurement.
{"formula": "Al7BN8", "space_group": "Cm", "property": "refractive index and optical absorption", "method": {"name": "r²SCAN by independent particles, moved to HSE06's gap, without excitons, local fields, phonons or spin–orbit coupling", "program": "dft", "known_error": "In our tests on 54 crystals with direct gaps over 1.2 eV, it missed the refractive index measured below the gap by 3% on average, while Abbe numbers were about a quarter too high, and absorption near the edge was often only half the measured."}, "notes": ["The remaining notes are on the crystal's structure and ground state.", "The gap in r²SCAN is typically 20 to 30% too narrow, by our tests."], "structure": {"cell": {"a": 9.765, "b": 6.091, "c": 7.182, "beta": 132.7}, "sites": [["Al", "2a", 0, 0, 0], ["Al", "2a", 0.0951, 0, 0.6771], ["Al", "2a", 0.5158, 0, 0.004], ["Al", "4b", 0.2637, 0.2519, 0.5113], ["Al", "4b", 0.3422, 0.2446, 0.1726], ["B", "2a", 0.5887, 0, 0.6741], ["N", "2a", 0.3235, 0, 0.0039], ["N", "2a", 0.4203, 0, 0.6709], ["N", "2a", 0.7938, 0, 0.9766], ["N", "2a", 0.9055, 0, 0.6749], ["N", "4b", 0.0727, 0.2707, 0.5221], ["N", "4b", 0.1504, 0.2458, 0.1743]], "relaxed_in": "r²SCAN", "starting_structure": "an ordered model of a disordered alloy, made by putting other elements into a structure from the Materials Project or the Crystallography Open Database and relaxing it with the learned potential PET-OMat"}, "values": {"refractive_index_at_long_wavelengths": 2.02, "electronic_permittivity": 4.1, "refractive_index_at_589_nm": 2.06, "refractive_index_at_589_nm_by_polarisation": {"perpendicular to the ab plane": 2.05, "along b": 2.05, "along a": 2.08}, "birefringence_at_long_wavelengths": 0.029, "birefringence_at_589_nm": 0.032, "abbe_number": 44, "onset_of_direct_absorption_at_1_per_μm_eV": 5.21, "onset_above_band_gap_eV": 0.13, "onset_of_direct_absorption_at_10_per_μm_eV": 6.43, "direct_absorption_at_589_nm_per_μm": 0, "efficiency_of_an_ideal_solar_cell_0.5_μm_thick_by_direct_absorption_percent": 0.0}, "ground_state": {"method": "r²SCAN", "program": "dft", "energy_above_hull_meV_per_atom": 136, "magnetic_order": "none"}, "notes_on_the_results": {"notes": ["Every transition is moved up by 0.74 eV, which makes the least direct gap 5.08 eV, as in HSE06. That is also its band gap.", "The transition across r²SCAN's least direct gap, at Γ, is allowed: its Kane energy 2|p|²/m is 1.44 eV, as a mean over polarisations. Another strong transition lies only 0.14 eV higher, and isn't counted.", "Some polarisation reaches 1 per μm at 5.12 eV, and at 5.24 eV all of them do, a spread of 0.12 eV. The first polarisation lies at 3° from a and the last nearly perpendicular to the ab plane, 87° apart.", "Up to 12 eV, the mean ε₂, smoothed, has a peak of 6.5 at 8.7 eV.", "The onsets share the error of HSE06's gap. In our tests on crystals other than halides to which it gave 4 to 6 eV, HSE06 missed 14 measured band gaps by 0.4 eV on average, nearly always too narrow, and 28 edges of absorption by as much, either way."]}, "run_times": {"this_property": ["HSE06 single point (16 atoms, 32 k-points): 7 s on 16 vCPUs (AMD EPYC).", "r²SCAN single point with independent-particle optics, 2 runs (16 atoms, 108 k-points): 13 s (1 k-point for the optics, 25 empty bands) and 2.8 min (39 empty bands) on 4 vCPUs (AMD EPYC).", "Together these used 14 vCPU-minutes."]}}